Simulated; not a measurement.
{"formula": "ZrS2", "space_group": "P-3m1", "property": "an insulator's band gap by Slater's half-occupation idea, a semilocal stand-in for GW", "method": {"name": "the DFT-1/2 method, starting from the crystal as relaxed in r²SCAN+rVV10", "program": "VASP 6.6.1; Quantum ESPRESSO 7.5 for the free atoms' tabulated potentials", "run_in": "PBEsol-1/2", "in_general": "Ferreira, Marques and Teles's method (2008) adds to PBEsol the change in an atom's potential on losing half an electron, cut off to give the widest gap. It is self-consistent, without spin–orbit coupling. Against Tran and Blaha's measured gaps (2017), ours average 0.3 eV too wide for 32 semiconductors (at worst 1.0), and too narrow for five wide-gap oxides (0.5), seven wide-gap halides (1.0), and copper(I) oxide and halides (0.9). Quantum ESPRESSO's atomic code gives that change in the potential, and VASP the levels. Our own scripts trim the change, add it to the PAW data, choose the shells and radii, and find the band edges.", "caveats": ["Its base functional and its rule for d shells were kept here partly because the alternatives overshot measured gaps further, and this crystal may have been among those compared."]}, "values": {"band_gap_in_PBEsol-1/2_in_eV": 2.05, "excess_of_the_least_direct_gap_over_the_band_gap_in_PBEsol-1/2_in_eV": 0.62}, "structure": {"cell": {"a": 3.674, "c": 5.86}, "sites": [["Zr", "1a", 0, 0, 0], ["S", "2d", "1/3", "2/3", 0.2462]], "relaxed_in": "r²SCAN+rVV10", "starting_structure": "a calculated one from the Materials Project"}, "notes_on_the_results": {"notes": ["Band gap in PBEsol-1/2, by VASP, on the structure that r²SCAN+rVV10 gave: 2.05 eV, indirect, from a point near k = (0.06, 0.03, 0) to L. The least direct gap is 2.67 eV, at Γ. Here k is in the reciprocal axes of the conventional cell.", "In plain PBEsol, the valence top's projection on the atoms' orbitals is 98% S p. Half an electron was taken from S 3p.", "The radius was scanned on a coarser k-mesh, where plain PBEsol gives a gap of 0.80 eV. With S 3p's potential cut off at 1.57, 1.83 and 2.14 Å, the gap is 1.88, 2.05 and 1.86 eV, so 1.83 Å was taken.", "With the correction, the projection is 97% S p at the valence top, and 75% Zr d and 14% S p at the conduction bottom.", "Band gap in r²SCAN+rVV10 itself, by our DFT code in the ground state: 1.16 eV, indirect, from a point near k = (0.06, 0.03, 0) to L."]}, "run_times": {"this_calculation": ["VASP, PBEsol-1/2 ground state and band-edge search, with the coarser runs that choose the correction (3 atoms, 144 k-points): 45 s on 16 vCPUs (AMD EPYC)."]}}